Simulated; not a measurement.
{"formula": "PuNF", "space_group": "P4/nmm", "property": "Bader charges", "method": {"name": "r²SCAN, with Bader's analysis of the density", "program": "our DFT code", "known_error": "In our tests on over 100 crystals, our DFT code's and VASP's mean charges of an element differed by 0.01 e in the median, and by about 0.3 e at most, in perchlorates, where our DFT code's match a calculation with all the electrons."}, "notes": ["A Bader charge is not an oxidation state: in a salt it's usually smaller, and in an alloy it also counts how the atoms share the space.", "Our own script averages the atoms' charges, and gives any maximum of the density on a bond between two like atoms of a non-metal or metalloid to those atoms.", "The remaining notes are on the crystal's structure and ground state.", "A partly filled 5f shell has several states in r²SCAN, and a calculation can end in one that is up to 0.1 eV per atom above the lowest, with another gap and another ranking of the magnetic orders.", "r²SCAN puts the filled 5f levels of plutonium too high and the empty ones too low, so the real gap may be much wider than r²SCAN's, as it was by 1.5 to 2 eV in our tests of three dioxides.", "r²SCAN can choose the wrong magnetic order, or give one to a crystal that really has none."], "caution": "The crystal's structure or ground state is in some doubt; see the notes after the results.", "structure": {"origin_choice": 2, "cell": {"a": 3.871, "c": 5.681}, "sites": [["Pu", "2c", 0.25, 0.25, 0.2037], ["N", "2a", 0.75, 0.25, 0], ["F", "2b", 0.75, 0.25, 0.5]], "relaxed_in": "r²SCAN", "starting_structure": "a guess, made by putting other elements into another crystal's structure, and relaxing or resizing it with learned potentials"}, "values": {"mean_charges_e": {"Pu": 2.25, "N": -1.43, "F": -0.81}, "mean_basin_volumes_Å3": {"Pu": 16.7, "N": 13.0, "F": 12.8}}, "ground_state": {"method": "r²SCAN", "program": "our DFT code", "energy_above_hull_meV_per_atom": null, "magnetic_order": "ferromagnetic"}, "notes_on_the_results": {"notes": ["The remaining notes are on the crystal's structure and ground state.", "The ground state's moments on plutonium are the spins alone, without the orbital moments that spin–orbit coupling brings. The real moments on plutonium, and their order, may be quite different, or they may vanish.", "The f electrons can settle in several states here, and a plain start needn't reach the lowest. So after a first relaxation and search of the magnetic orders, our DFT code searched for it, on coarse settings and with no symmetry imposed. The r²SCAN structure and order were then found again, starting from that search's orbitals, which may have less symmetry than the structure that is given. A lower state may still exist, as in a larger cell. The crystal isn't compared with competing phases, since their orbitals weren't searched in that way. The ground state wasn't run with spin–orbit coupling, since such a run can't be started from chosen orbitals here."]}, "run_times": {"this_property": ["Our DFT code, r²SCAN single point with Bader charges (6 atoms, 512 k-points, spin-polarised): 4.0 min on 4 vCPUs (Intel Xeon)."]}}